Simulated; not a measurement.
{"formula": "GaMoO4", "space_group": "I4_1md", "property": "surface energy and band edges", "of": {"face": "(1 1 0)", "termination": "half a plane of O, with half a plane of O at 0.45 Å, GaMo at 1.33 Å, 2 O at 2.24 Å, 2 O at 2.69 Å and GaMo at 3.60 Å beneath it as cut"}, "method": {"name": "r²SCAN+U (U = 2.7 eV on Mo) on a slab, with HSE06 for the band edges that are marked so", "program": "dft", "known_error": "Magnets with a gap are untested, and on ten faces of other crystals ionisation energies were on average 0.8 eV too low in r²SCAN and 0.4 eV off in HSE06, and up to 1.7 and 1.1 too low. No slab in those tests had a U."}, "notes": ["Those differ slightly, which adds to the error of any difference between the runs, and can by itself fail a check.", "The slab was started in the crystal's magnetic order, and no other was tried at the face.", "The band edges are the crystal's own, and leave out the face's states in the gap.", "The moments are sizes, for each element's outermost atoms, however deep those lie. Each is within a sphere whose radius is about 0.4 of its atom's shortest bond, so a change in that bond at the face changes the value by that alone.", "The cut isn't flat, but goes round some atoms.", "The cut breaks 14.2 Ga–O (1.96 to 1.97 Å) and 7.1 Mo–O (2.19 Å) bonds per nm², for the two new faces together.", "In the slab's middle, the orbitals that have a U started from the crystal's own filling. Near its faces they went on from a thinner slab's, which had started from that too. The free atoms were slightly shaken. The outer ions' other fillings weren't searched, and one may lie lower.", "The slab is bare and stoichiometric. A learned potential (PET-OMat) chose its cut and starting positions, from which r²SCAN+U relaxed it, with its middle held. A reconstruction may have been missed.", "The remaining notes are on the crystal's structure and ground state.", "The gap in r²SCAN+U may be too narrow, but a U on Mo or W can also open a gap in a crystal that is really a metal.", "r²SCAN+U can choose the wrong magnetic order, or give one to a crystal that really has none.", "A U can give moments to a compound with one d electron that really has none, as it does the metal SrVO₃, and VO₂, whose ions really pair."], "caution": "Some of these results are doubtful; see the notes after them.", "values": {"surface_energy_J_per_m2": 1.23, "ionisation_energy_eV": 7.58, "electron_affinity_eV": 5.36, "ionisation_energy_hse06_eV": 7.57, "electron_affinity_hse06_eV": 5.23, "gap_at_face_eV": 1.22, "filled_surface_states_above_valence_top_eV": 1.0, "tensile_surface_stress_averaged_over_directions_N_per_m": 1.6, "outer_atoms_move_out_from_slab_middle_A": {"O": -0.29}, "moment_within_spheres_of_topmost_atoms_μB": {"Mo": 0.46}, "their_moment_within_spheres_in_the_crystal_μB": {"Mo": 0.54}}, "structure": {"cell": {"a": 6.411, "c": 6.196}, "sites": [["Ga", "4a", 0, 0, 0], ["Mo", "4a", 0, 0, 0.4819], ["O", "8b", 0, 0.1938, 0.2479], ["O", "8b", 0, 0.206, 0.7631]], "relaxed_in": "r²SCAN+U (U = 2.7 eV on Mo)", "starting_structure": "a calculated one from the Alexandria database", "slab": {"atoms": 60, "thickness_A": 22.7, "surface_cell": {"a": 5.49, "b": 5.49, "gamma": 111.3}}}, "ground_state": {"method": "r²SCAN+U", "program": "dft", "energy_above_hull_meV_per_atom": 20, "magnetic_order": "antiferromagnetic"}, "notes_on_the_results": {"notes": ["Relaxing forms new Ga–O bonds of 2.02 Å in place of severed ones.", "It moves O atoms by up to 2.1 Å, so the values are of a face that has rearranged, and may no longer end as it was cut.", "In HSE06 the crystal and the slab may have their open shells in different states, so its band edges are less sure.", "Another cut of this face gives 1.21 J/m²."]}, "run_times": {"this_property": ["The learned potential PET-OMat, first guess at the structure, which DFT may not use (12 atoms): 10 s on 4 vCPUs (Intel Xeon).", "The learned potential PET-OMat, screening and relaxations of candidate slabs, 3 runs (at most 96 atoms): from 67 s (1 face) to 7.0 min (13 faces) on 16 vCPUs, summing to 10 min.", "r²SCAN+U relaxation in a fixed cell, 12 runs (spin-polarised): from 16 s (12 atoms, 96 k-points, 5 steps) to 4.2 min (108 atoms, 6 k-points, cell with vacuum, 9 steps) on 16 vCPUs (AMD EPYC), summing to 22 min.", "r²SCAN+U single point, 3 runs (12 atoms, spin-polarised): from 16 s (128 k-points) to 23 s (96 k-points) on 4 vCPUs (AMD EPYC), summing to 60 s.", "r²SCAN+U single point, 15 runs (spin-polarised, cell with vacuum): from 19 s (36 atoms, 9 k-points) to 8.2 min (108 atoms, 8 k-points) on 16 vCPUs (AMD EPYC), summing to 24 min.", "r²SCAN+U single point with band energies, 4 runs (spin-polarised, cell with vacuum): from 2.1 min (60 atoms, 16 k-points, bands at 38 k-points) to 3.7 min (108 atoms, 8 k-points, bands at 17 k-points) on 16 vCPUs (AMD EPYC), summing to 11 min.", "r²SCAN+U single point with band energies (12 atoms, 4×4×4 k-mesh, bands at 1 k-point, spin-polarised): 12 s on 4 vCPUs (AMD EPYC).", "HSE06 single point with band energies (12 atoms, 4×4×4 k-mesh, bands at 1 k-point, spin-polarised): 36 s on 16 vCPUs (Intel Xeon).", "PBEsol+U single point, 2 runs (12 atoms, 3×3×3 k-mesh, spin-polarised): 5 to 6 s each on 4 vCPUs.", "PBEsol+U search for the lowest filling of the orbitals (12 atoms, 3×3×3 k-mesh, spin-polarised, light settings): 9 s on 4 vCPUs (AMD EPYC 9R45).", "HSE06 single point with band energies (12 atoms, 4×4×4 k-mesh, bands at 2 k-points, spin-polarised): 71 s on 16 vCPUs (Intel Xeon 6975P-C).", "HSE06 single point, 3 runs (spin-polarised, cell with vacuum): from 15 min to 38 min (both of those: 36 atoms, 9 k-points) on 16 vCPUs (AMD EPYC), summing to 77 min.", "HSE06 single point, unfinished (72 atoms, 4 k-points, spin-polarised, cell with vacuum): 5.0 h on 16 vCPUs (AMD EPYC).", "Together these used 119 vCPU-hours.", "These runs were for 5 cuts of its faces together."]}}